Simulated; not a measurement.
{"formula": "MgSc8S4", "space_group": "I4/m", "property": "relaxed structure and formation energy", "method": {"name": "r²SCAN", "program": "dft", "known_error": "On compounds other than oxides and halides in our tests, it missed measured formation enthalpies by 0.06 eV per atom and volumes by 1.6% on average. Its competing phases and elements may have used any of our builds. Put on one zero, their energies agreed within 0.13 meV per atom in nine of ten, but about one magnetic run in fifty ended in another state."}, "notes": ["A learned potential took the relaxation's first steps, and DFT finished it. No distortion of lower symmetry was looked for, except any that an order of spins or orbitals brings, so the crystal may be unstable against one.", "The hull is built from a list of measured and predicted phases of these elements, in the same method. Most of those were relaxed by a learned potential and then loosely by DFT, which in a few left the potential's cell as it was.", "In our tests the cohesive energies of 22 transition metals missed by 0.4 eV per atom on average, and a compound carries its elements' errors in proportion.", "The states at the Fermi level are averaged over about 0.1 eV.", "A label such as Sc1 counts that element's sites, in the structure's order.", "The formation energy is relative to hcp Mg, hcp Sc (ferromagnetic in r²SCAN, unlike the real metal; the moments lower that metal by about 40 meV per Sc atom) and orthorhombic S₈.", "Our list of phases has no other structure of this formula, so none was compared."], "structure": {"cell": {"a": 12.273, "c": 3.626}, "sites": [["Mg", "2a", 0, 0, 0], ["Sc", "8h", 0.0445, 0.3442, 0], ["Sc", "8h", 0.3297, 0.3667, 0], ["S", "8h", 0.1558, 0.6857, 0]], "relaxed_in": "r²SCAN", "before_relaxation": {"source": "a calculated one from the Alexandria database", "space_group": "I4/m", "cell": {"a": 12.286, "c": 3.629}, "sites": [["Mg", "2a", 0, 0, 0], ["Sc", "8h", 0.0446, 0.3437, 0], ["Sc", "8h", 0.33, 0.3662, 0], ["S", "8h", 0.1556, 0.6858, 0]]}}, "values": {"formation_energy_eV_per_atom": -1.254, "energy_above_hull_meV_per_atom": 59, "cohesive_energy_eV_per_atom": 4.77, "band_gap_eV": 0.0, "states_at_fermi_level_per_eV_per_atom": 0.63, "unenhanced_sommerfeld_coefficient_mJ_per_K2_per_mol_of_atoms": 1.47, "density_g_per_cm3": 3.11, "volume_Å3_per_atom": 21.01, "magnetic_order": "none", "dimensions_of_bonding": 3, "is_polar": false, "nearest_neighbours_Å": {"Sc–S": 2.49, "Mg–Sc": 3.21}, "neighbours": {"Mg": "8 Sc at 3.21 Å and 2 Mg at 3.63 Å", "Sc1": "3 S (1 at 2.49 and 2 at 2.51 Å) and 11 Sc at 3.35 to 3.63 Å", "Sc2": "3 S (2 at 2.55 and 1 at 2.60 Å), 2 Mg at 3.21 Å and 7 Sc at 3.51 to 3.63 Å", "S": "6 Sc at 2.49 to 2.60 Å [SSc₆ octahedron, angles 84 to 99°]"}, "lowest_mixture_of_other_formulas": [{"formula": "ScS", "space_group": "P6_3/mmc", "share_of_atoms": 0.615, "formation_energy_eV_per_atom": -2.123, "structure_is_by_analogy": true}, {"formula": "Sc", "share_of_atoms": 0.205}, {"formula": "Sc4Mg3", "space_group": "I4/mmm", "share_of_atoms": 0.179, "formation_energy_eV_per_atom": -0.036, "structure_is_from": "Alexandria"}], "energy_above_that_mixture_meV_per_atom": 59}, "notes_on_the_results": {"notes": ["Through its 3 S, Sc1 shares an edge with 1 Sc, and corners with 13 Sc (Sc–S–Sc 84 to 174°). Through its 3 S, Sc2 shares edges with 3 Sc, and corners with 9 Sc (Sc–S–Sc 87 to 174°). That count leaves out Mg.", "No lower state came from starting with parallel or opposed spins. The first, coarse run had moments, which died in the relaxation."]}, "run_times": {"relaxation_and_ground_state": ["The learned potential PET-MAD, first guess at the structure, which DFT may not use (13 atoms): 16 s on 4 vCPUs (AMD EPYC).", "r²SCAN single point, 7 runs (13 atoms): from 10 s (135 k-points, light settings) to 26 s (135 k-points, spin-polarised, light settings) on 4 vCPUs (AMD EPYC), summing to 2.2 min.", "r²SCAN single point, 6 runs: from 9 s (13 atoms, 135 k-points, spin-polarised, light settings) to 69 s (26 atoms, 96 k-points, spin-polarised, light settings) on 16 vCPUs, summing to 2.5 min.", "r²SCAN relaxation, 2 runs (13 atoms, 135 k-points, spin-polarised, 5 steps): 19 to 25 s each on 16 vCPUs (AMD EPYC).", "r²SCAN single point with band energies (13 atoms, 192 k-points, bands at 114 k-points): 17 s on 16 vCPUs (AMD EPYC).", "Together these used 66 vCPU-minutes."]}}